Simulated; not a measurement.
{"material": "amorphous La₀.₇Si₀.₃O₁.₄₁N₀.₁₆ on GaN", "family": "amorphous insulators on GaN and silicon carbide", "design": {"channel": "GaN", "host": "La", "guest": "Si", "share": 0.3, "nitrogen": 0.1}, "what": "one periodic stack of amorphous La₀.₇Si₀.₃O₁.₄₁N₀.₁₆ and GaN(0001), with two interfaces", "formula": "Ga120La28H18N128O63Si12", "method": "Quenched from the melt with the learned potential PET-MAD, and partly relaxed in r²SCAN with the channel's inner planes held. The barriers use this stack's line-up, HSE06 edges for the channel, and dielectric-dependent PBE0 edges for the vibrating glass. The channel is two mirrored halves, whose backs are capped with hydrogen and face each other across a gap.", "check_against_measurements": {"summary": "Barriers for holes were compared with 18 photoemission values from three groups, mostly of simple oxides on GaN. A change of insulator within one group's values was 0.63 eV off, against 1.03 eV for predicting no change, but among the metal oxides alone it was hardly better than predicting no change. Barriers for electrons failed the same check (1.6 eV off, no better than no change), and oxynitrides, the interface's own dipole and the other properties are unchecked.", "properties": {"barrier for holes": {"bar": "missed, with an error in a change of 0.63 eV, where 0.5 was allowed and predicting no change gives 1.03", "least_change_taken_as_resolved": "0.65 eV"}}, "failed": {"barrier for electrons": "an error in a change of 1.63 eV, against a bar of 0.50 and 1.60 for predicting no change"}}, "known_limit": "Against 12 measured cases on GaN and SiC, ten of this method's conduction edges were within about 0.8 eV, as often high as low. MgO's was about 3 eV too low, and that of an oxide of Al and Ti 1.5 eV too high. So a change in the barrier for electrons between insulators was no better than predicting none.", "caveats": ["By our own rule, a cell is partly crystallised if its cations' strongest Bragg peak is over half a perfect crystal's. Glassy ones have 0.15 to 0.4 of it, and some lie between.", "The hybrid's gaps of these glasses can miss those of real films by about 2 eV either way. Silica's is 9.9 eV against a measured 8.9 (Afanas'ev and Stesmans, 2000), and MgO's barriers on GaN are 2.3 eV for holes and 0.1 for electrons, against a measured 1.2 and 2.8 (Supardan and colleagues, 2019)."], "against_photoemission": "This very pair wasn't compared. In the check's La₂O₃ on GaN, the barrier for holes is 0.97 eV below one group's measured value. Nitrogen moves the valence edge, and this design may miss by another amount.", "quench_ps": 13.8, "partly_crystallised": false, "strongest_bragg_peak_of_the_cations": 0.287, "barriers_ev": {"electrons": 1.936, "holes": 0.242}, "r2scan_gap_at_one_k_point_ev": 1.517, "largest_force_left_ev_angstrom": 0.102, "structure_from_learned_potential": {"lattice_angstrom": [[9.567, 5.524, 0.0], [-9.567, 5.524, 0.0], [0.0, 0.0, 46.964]], "sites_fractional": [["Ga", 0.9995, 0.4977, 0.598], ["Ga", 0.1554, 0.823, 0.5995], ["Ga", 0.9771, 0.9768, 0.6006], ["Ga", 0.1668, 0.3259, 0.5896], ["Ga", 0.3342, 0.6563, 0.5976], ["Ga", 0.3246, 0.1565, 0.5987], ["Ga", 0.5187, 0.4952, 0.5977], ["Ga", 0.6662, 0.8351, 0.5897], ["Ga", 0.4953, 0.997, 0.6006], ["Ga", 0.667, 0.3518, 0.5982], ["Ga", 0.8154, 0.652, 0.5961], ["Ga", 0.8319, 0.1729, 0.5998], ["N", 0.1688, 0.6624, 0.5849], ["N", 0.3257, 0.9902, 0.5854], ["N", 0.153, 0.1505, 0.5853], ["N", 0.3409, 0.4912, 0.5841], ["N", 0.496, 0.8314, 0.5842], ["N", 0.4889, 0.3199, 0.5828], ["N", 0.6619, 0.6691, 0.5809], ["N", 0.8298, 0.0061, 0.5834], ["N", 0.6629, 0.1724, 0.5871], ["N", 0.8385, 0.4981, 0.5816], ["N", 0.99, 0.8207, 0.5838], ["N", 0.0014, 0.3321, 0.5839], ["Ga", 0.1662, 0.6666, 0.5429], ["Ga", 0.3323, 0.9982, 0.5433], ["Ga", 0.1654, 0.162, 0.5421], ["Ga", 0.3365, 0.5008, 0.5416], ["Ga", 0.498, 0.8339, 0.5417], ["Ga", 0.4986, 0.331, 0.5419], ["Ga", 0.6666, 0.666, 0.54], ["Ga", 0.8355, 0.0029, 0.5416], ["Ga", 0.6657, 0.1678, 0.5438], ["Ga", 0.834, 0.4995, 0.5412], ["Ga", 0.9993, 0.8316, 0.5426], ["Ga", 0.998, 0.3335, 0.5416], ["N", 0.0, 0.5, 0.5285], ["N", 0.1667, 0.8333, 0.5285], ["N", 0.0, 0.0, 0.5285], ["N", 0.1667, 0.3333, 0.5285], ["N", 0.3333, 0.6667, 0.5285], ["N", 0.3333, 0.1667, 0.5285], ["N", 0.5, 0.5, 0.5285], ["N", 0.6667, 0.8333, 0.5285], ["N", 0.5, 0.0, 0.5285], ["N", 0.6667, 0.3333, 0.5285], ["N", 0.8333, 0.6667, 0.5285], ["N", 0.8333, 0.1667, 0.5285], ["Ga", 0.0, 0.5, 0.4868], ["Ga", 0.1667, 0.8333, 0.4868], ["Ga", 0.0, 0.0, 0.4868], ["Ga", 0.1667, 0.3333, 0.4868], ["Ga", 0.3333, 0.6667, 0.4868], ["Ga", 0.3333, 0.1667, 0.4868], ["Ga", 0.5, 0.5, 0.4868], ["Ga", 0.6667, 0.8333, 0.4868], ["Ga", 0.5, 0.0, 0.4868], ["Ga", 0.6667, 0.3333, 0.4868], ["Ga", 0.8333, 0.6667, 0.4868], ["Ga", 0.8333, 0.1667, 0.4868], ["N", 0.1667, 0.6667, 0.4732], ["N", 0.3333, 1.0, 0.4732], ["N", 0.1667, 0.1667, 0.4732], ["N", 0.3333, 0.5, 0.4732], ["N", 0.5, 0.8333, 0.4732], ["N", 0.5, 0.3333, 0.4732], ["N", 0.6667, 0.6667, 0.4732], ["N", 0.8333, 1.0, 0.4732], ["N", 0.6667, 0.1667, 0.4732], ["N", 0.8333, 0.5, 0.4732], ["N", 0.0, 0.8333, 0.4732], ["N", 1.0, 0.3333, 0.4732], ["Ga", 0.1667, 0.6667, 0.4315], ["Ga", 0.3333, 1.0, 0.4315], ["Ga", 0.1667, 0.1667, 0.4315], ["Ga", 0.3333, 0.5, 0.4315], ["Ga", 0.5, 0.8333, 0.4315], ["Ga", 0.5, 0.3333, 0.4315], ["Ga", 0.6667, 0.6667, 0.4315], ["Ga", 0.8333, 1.0, 0.4315], ["Ga", 0.6667, 0.1667, 0.4315], ["Ga", 0.8333, 0.5, 0.4315], ["Ga", 0.0, 0.8333, 0.4315], ["Ga", 1.0, 0.3333, 0.4315], ["N", 0.0, 0.5, 0.4179], ["N", 0.1667, 0.8333, 0.4179], ["N", 0.0, 0.0, 0.4179], ["N", 0.1667, 0.3333, 0.4179], ["N", 0.3333, 0.6667, 0.4179], ["N", 0.3333, 0.1667, 0.4179], ["N", 0.5, 0.5, 0.4179], ["N", 0.6667, 0.8333, 0.4179], ["N", 0.5, 0.0, 0.4179], ["N", 0.6667, 0.3333, 0.4179], ["N", 0.8333, 0.6667, 0.4179], ["N", 0.8333, 0.1667, 0.4179], ["Ga", 0.0, 0.5, 0.3762], ["Ga", 0.1667, 0.8333, 0.3762], ["Ga", 0.0, 0.0, 0.3762], ["Ga", 0.1667, 0.3333, 0.3762], ["Ga", 0.3333, 0.6667, 0.3762], ["Ga", 0.3333, 0.1667, 0.3762], ["Ga", 0.5, 0.5, 0.3762], ["Ga", 0.6667, 0.8333, 0.3762], ["Ga", 0.5, 0.0, 0.3762], ["Ga", 0.6667, 0.3333, 0.3762], ["Ga", 0.8333, 0.6667, 0.3762], ["Ga", 0.8333, 0.1667, 0.3762], ["N", 0.1667, 0.6667, 0.3626], ["N", 0.3333, 1.0, 0.3626], ["N", 0.1667, 0.1667, 0.3626], ["N", 0.3333, 0.5, 0.3626], ["N", 0.5, 0.8333, 0.3626], ["N", 0.5, 0.3333, 0.3626], ["N", 0.6667, 0.6667, 0.3626], ["N", 0.8333, 1.0, 0.3626], ["N", 0.6667, 0.1667, 0.3626], ["N", 0.8333, 0.5, 0.3626], ["N", 0.0, 0.8333, 0.3626], ["N", 1.0, 0.3333, 0.3626], ["H", 0.3333, 1.0, 0.3409], ["H", 0.1667, 0.1667, 0.3409], ["H", 0.3333, 0.5, 0.3409], ["H", 0.5, 0.8333, 0.3409], ["H", 0.6667, 0.6667, 0.3409], ["H", 0.6667, 0.1667, 0.3409], ["H", 0.8333, 0.5, 0.3409], ["H", 0.0, 0.8333, 0.3409], ["H", 1.0, 0.3333, 0.3409], ["Ga", 0.0024, 0.4971, 0.0008], ["Ga", 0.1686, 0.8305, 0.0031], ["Ga", 0.0048, 0.9984, 0.0012], ["Ga", 0.1744, 0.334, 0.002], ["Ga", 0.3365, 0.6644, 1.0], ["Ga", 0.337, 0.1654, 0.0025], ["Ga", 0.5074, 0.5019, 0.0015], ["Ga", 0.6692, 0.8335, 0.9997], ["Ga", 0.5023, 0.9958, 0.0009], ["Ga", 0.6719, 0.3309, 0.0015], ["Ga", 0.8367, 0.6613, 0.9977], ["Ga", 0.844, 0.1622, 0.998], ["N", 0.1693, 0.6628, 0.0136], ["N", 0.3379, 0.9991, 0.0152], ["N", 0.1709, 0.1659, 0.0144], ["N", 0.3396, 0.5009, 0.0151], ["N", 0.4998, 0.8304, 0.0138], ["N", 0.5051, 0.3328, 0.0136], ["N", 0.674, 0.668, 0.0131], ["N", 0.8383, 0.9989, 0.0138], ["N", 0.6742, 0.1619, 0.0119], ["N", 0.8365, 0.4974, 0.0147], ["N", 0.0002, 0.8296, 0.0136], ["N", 0.0039, 0.33, 0.013], ["Ga", 0.1672, 0.6656, 0.0555], ["Ga", 0.3342, 0.9999, 0.0563], ["Ga", 0.1669, 0.1664, 0.056], ["Ga", 0.3344, 0.5007, 0.056], ["Ga", 0.4998, 0.8325, 0.0554], ["Ga", 0.5009, 0.3338, 0.0557], ["Ga", 0.6685, 0.6675, 0.0549], ["Ga", 0.8337, 0.0001, 0.0553], ["Ga", 0.6682, 0.1658, 0.0549], ["Ga", 0.834, 0.5007, 0.0556], ["Ga", 0.9988, 0.8322, 0.0553], ["Ga", 0.9998, 0.3325, 0.0552], ["N", 0.0, 0.5, 0.0689], ["N", 0.1667, 0.8333, 0.0689], ["N", 0.0, 0.0, 0.0689], ["N", 0.1667, 0.3333, 0.0689], ["N", 0.3333, 0.6667, 0.0689], ["N", 0.3333, 0.1667, 0.0689], ["N", 0.5, 0.5, 0.0689], ["N", 0.6667, 0.8333, 0.0689], ["N", 0.5, 0.0, 0.0689], ["N", 0.6667, 0.3333, 0.0689], ["N", 0.8333, 0.6667, 0.0689], ["N", 0.8333, 0.1667, 0.0689], ["Ga", 0.0, 0.5, 0.1106], ["Ga", 0.1667, 0.8333, 0.1106], ["Ga", 0.0, 0.0, 0.1106], ["Ga", 0.1667, 0.3333, 0.1106], ["Ga", 0.3333, 0.6667, 0.1106], ["Ga", 0.3333, 0.1667, 0.1106], ["Ga", 0.5, 0.5, 0.1106], ["Ga", 0.6667, 0.8333, 0.1106], ["Ga", 0.5, 0.0, 0.1106], ["Ga", 0.6667, 0.3333, 0.1106], ["Ga", 0.8333, 0.6667, 0.1106], ["Ga", 0.8333, 0.1667, 0.1106], ["N", 0.1667, 0.6667, 0.1242], ["N", 0.3333, 1.0, 0.1242], ["N", 0.1667, 0.1667, 0.1242], ["N", 0.3333, 0.5, 0.1242], ["N", 0.5, 0.8333, 0.1242], ["N", 0.5, 0.3333, 0.1242], ["N", 0.6667, 0.6667, 0.1242], ["N", 0.8333, 1.0, 0.1242], ["N", 0.6667, 0.1667, 0.1242], ["N", 0.8333, 0.5, 0.1242], ["N", 0.0, 0.8333, 0.1242], ["N", 1.0, 0.3333, 0.1242], ["Ga", 0.1667, 0.6667, 0.1659], ["Ga", 0.3333, 1.0, 0.1659], ["Ga", 0.1667, 0.1667, 0.1659], ["Ga", 0.3333, 0.5, 0.1659], ["Ga", 0.5, 0.8333, 0.1659], ["Ga", 0.5, 0.3333, 0.1659], ["Ga", 0.6667, 0.6667, 0.1659], ["Ga", 0.8333, 1.0, 0.1659], ["Ga", 0.6667, 0.1667, 0.1659], ["Ga", 0.8333, 0.5, 0.1659], ["Ga", 0.0, 0.8333, 0.1659], ["Ga", 1.0, 0.3333, 0.1659], ["N", 0.0, 0.5, 0.1795], ["N", 0.1667, 0.8333, 0.1795], ["N", 0.0, 0.0, 0.1795], ["N", 0.1667, 0.3333, 0.1795], ["N", 0.3333, 0.6667, 0.1795], ["N", 0.3333, 0.1667, 0.1795], ["N", 0.5, 0.5, 0.1795], ["N", 0.6667, 0.8333, 0.1795], ["N", 0.5, 0.0, 0.1795], ["N", 0.6667, 0.3333, 0.1795], ["N", 0.8333, 0.6667, 0.1795], ["N", 0.8333, 0.1667, 0.1795], ["Ga", 0.0, 0.5, 0.2212], ["Ga", 0.1667, 0.8333, 0.2212], ["Ga", 0.0, 0.0, 0.2212], ["Ga", 0.1667, 0.3333, 0.2212], ["Ga", 0.3333, 0.6667, 0.2212], ["Ga", 0.3333, 0.1667, 0.2212], ["Ga", 0.5, 0.5, 0.2212], ["Ga", 0.6667, 0.8333, 0.2212], ["Ga", 0.5, 0.0, 0.2212], ["Ga", 0.6667, 0.3333, 0.2212], ["Ga", 0.8333, 0.6667, 0.2212], ["Ga", 0.8333, 0.1667, 0.2212], ["N", 0.1667, 0.6667, 0.2348], ["N", 0.3333, 1.0, 0.2348], ["N", 0.1667, 0.1667, 0.2348], ["N", 0.3333, 0.5, 0.2348], ["N", 0.5, 0.8333, 0.2348], ["N", 0.5, 0.3333, 0.2348], ["N", 0.6667, 0.6667, 0.2348], ["N", 0.8333, 1.0, 0.2348], ["N", 0.6667, 0.1667, 0.2348], ["N", 0.8333, 0.5, 0.2348], ["N", 0.0, 0.8333, 0.2348], ["N", 1.0, 0.3333, 0.2348], ["H", 0.3333, 1.0, 0.2566], ["H", 0.1667, 0.1667, 0.2566], ["H", 0.3333, 0.5, 0.2566], ["H", 0.5, 0.8333, 0.2566], ["H", 0.6667, 0.6667, 0.2566], ["H", 0.6667, 0.1667, 0.2566], ["H", 0.8333, 0.5, 0.2566], ["H", 0.0, 0.8333, 0.2566], ["H", 1.0, 0.3333, 0.2566], ["O", 0.1707, 0.0462, 0.7692], ["N", 0.941, 0.1533, 0.7817], ["La", 0.9706, 0.0695, 0.7334], ["La", 0.2695, 0.9167, 0.7374], ["O", 0.3434, 0.0279, 0.8619], ["La", 0.8781, 0.5665, 0.8722], ["O", 0.084, 0.1907, 0.9189], ["Si", 0.6618, 0.1281, 0.7298], ["O", 0.7365, 0.5056, 0.7656], ["O", 0.8732, 0.223, 0.8948], ["O", 0.831, 0.3455, 0.8495], ["La", 0.5757, 0.8096, 0.7281], ["N", 0.718, 0.1966, 0.7634], ["O", 0.4888, 0.5602, 0.7248], ["O", 0.7651, 0.8096, 0.6952], ["O", 0.8773, 0.1573, 0.9561], ["O", 0.9754, 0.485, 0.6369], ["N", 0.9072, 0.9059, 0.6374], ["O", 0.3331, 0.6332, 0.9605], ["La", 0.4111, 0.5845, 0.8619], ["O", 0.0259, 0.5707, 0.6919], ["N", 0.8417, 0.6339, 0.9579], ["O", 0.2197, 0.2508, 0.8276], ["O", 0.2064, 0.2435, 0.7337], ["O", 0.5345, 0.2221, 0.8334], ["La", 0.1136, 0.0072, 0.6653], ["O", 0.0607, 0.8723, 0.8241], ["La", 0.2773, 0.7022, 0.7947], ["La", 0.0567, 0.3717, 0.8275], ["Si", 0.8375, 0.4825, 0.9493], ["O", 0.4775, 0.0035, 0.9607], ["O", 0.0839, 0.6925, 0.8986], ["O", 0.9795, 0.4816, 0.9614], ["La", 0.9655, 0.557, 0.7401], ["O", 0.0587, 0.7201, 0.7799], ["O", 0.4896, 0.9765, 0.6395], ["O", 0.3133, 0.1531, 0.6379], ["La", 0.2904, 0.7554, 0.666], ["La", 0.3136, 0.819, 0.8809], ["O", 0.8066, 0.6884, 0.8973], ["O", 0.3914, 0.1631, 0.7362], ["Si", 0.0085, 0.7136, 0.8127], ["La", 0.7102, 0.3624, 0.8013], ["O", 0.192, 0.8557, 0.9641], ["La", 0.5762, 0.4001, 0.7274], ["La", 0.0008, 0.8167, 0.9266], ["O", 0.3418, 0.6241, 0.6353], ["N", 0.6143, 0.1076, 0.8765], ["La", 0.6824, 0.1585, 0.9275], ["Si", 0.5022, 0.1638, 0.8661], ["La", 0.6067, 0.9574, 0.8098], ["Si", 0.9536, 0.0783, 0.9389], ["Si", 0.896, 0.2643, 0.7669], ["Si", 0.3291, 0.9929, 0.952], ["La", 0.6564, 0.6554, 0.7897], ["La", 0.898, 0.6194, 0.6592], ["La", 0.2579, 0.4731, 0.7394], ["O", 0.9946, 0.1231, 0.6847], ["La", 0.3025, 0.0679, 0.8137], ["N", 0.6729, 0.5083, 0.6251], ["La", 0.6451, 0.7357, 0.9247], ["O", 0.2946, 0.9602, 0.6879], ["O", 0.0202, 0.0147, 0.9619], ["O", 0.2339, 0.678, 0.7427], ["O", 0.9848, 0.3372, 0.7367], ["O", 0.6715, 0.2458, 0.7072], ["O", 0.1224, 0.799, 0.639], ["O", 0.0875, 0.6477, 0.8319], ["O", 0.8338, 0.4259, 0.9168], ["O", 0.498, 0.2719, 0.8893], ["O", 0.1738, 0.4814, 0.8706], ["La", 0.7579, 0.9689, 0.6623], ["O", 0.6976, 0.3377, 0.962], ["O", 0.4985, 0.3645, 0.6822], ["O", 0.5272, 0.7748, 0.7784], ["O", 0.7549, 0.0583, 0.7173], ["O", 0.3408, 0.4706, 0.917], ["O", 0.8465, 0.18, 0.6388], ["O", 0.8353, 0.1188, 0.8422], ["O", 0.4787, 0.7526, 0.8955], ["O", 0.5005, 0.7729, 0.6824], ["O", 0.3406, 0.1416, 0.9629], ["O", 0.4156, 0.7741, 0.8382], ["Si", 0.2889, 0.1958, 0.7555], ["O", 0.2096, 0.3567, 0.963], ["La", 0.4506, 0.5392, 0.6703], ["La", 0.9619, 0.0213, 0.8174], ["N", 0.2628, 0.4792, 0.7982], ["O", 0.7982, 0.799, 0.7485], ["O", 0.7402, 0.8467, 0.8172], ["O", 0.4911, 0.5071, 0.9617], ["O", 0.5068, 0.9878, 0.7302], ["La", 0.0031, 0.3495, 0.6752], ["La", 0.4888, 0.156, 0.6687], ["La", 0.0722, 0.4113, 0.9152], ["O", 0.858, 0.9462, 0.919], ["O", 0.6622, 0.8575, 0.9622], ["O", 0.3902, 0.9488, 0.7912], ["O", 0.4866, 0.4871, 0.8244], ["N", 0.3928, 0.3147, 0.78], ["La", 0.3165, 0.236, 0.9185], ["O", 0.8407, 0.6131, 0.8197], ["Si", 0.845, 0.764, 0.7176], ["O", 0.9432, 0.407, 0.787], ["Si", 0.3461, 0.4992, 0.9514], ["Si", 0.7839, 0.194, 0.8653], ["Si", 0.3379, 0.3818, 0.8067], ["O", 0.0151, 0.8653, 0.7144], ["O", 0.234, 0.4706, 0.6888], ["O", 0.8062, 0.6048, 0.7105], ["O", 0.3017, 0.9946, 0.9185]]}, "structure_after_r2scan": {"lattice_angstrom": [[9.567, 5.524, 0.0], [-9.567, 5.524, 0.0], [0.0, 0.0, 46.964]], "sites_fractional": [["Ga", 0.0, 0.5006, 0.5989], ["Ga", 0.15, 0.8235, 0.5993], ["Ga", 0.969, 0.9814, 0.5974], ["Ga", 0.1673, 0.3309, 0.5904], ["Ga", 0.3375, 0.6633, 0.5981], ["Ga", 0.319, 0.1546, 0.5995], ["Ga", 0.5189, 0.4972, 0.5971], ["Ga", 0.6866, 0.84, 0.5974], ["Ga", 0.5004, 0.0039, 0.6011], ["Ga", 0.6658, 0.3522, 0.5977], ["Ga", 0.8153, 0.6563, 0.5957], ["Ga", 0.8312, 0.1741, 0.5985], ["N", 0.1689, 0.6658, 0.5851], ["N", 0.3251, 0.9905, 0.5861], ["N", 0.1513, 0.154, 0.5851], ["N", 0.3413, 0.4953, 0.5844], ["N", 0.5069, 0.8365, 0.5868], ["N", 0.4847, 0.3182, 0.5831], ["N", 0.6614, 0.6704, 0.5806], ["N", 0.8281, 0.0129, 0.5807], ["N", 0.664, 0.1767, 0.5859], ["N", 0.8398, 0.5016, 0.5819], ["N", 0.9892, 0.8262, 0.5831], ["N", 0.0024, 0.3368, 0.584], ["Ga", 0.1665, 0.6669, 0.5432], ["Ga", 0.3327, 0.9981, 0.5438], ["Ga", 0.1649, 0.1628, 0.5422], ["Ga", 0.3368, 0.5016, 0.542], ["Ga", 0.5026, 0.8351, 0.5439], ["Ga", 0.498, 0.3308, 0.5421], ["Ga", 0.6665, 0.6678, 0.5405], ["Ga", 0.8327, 0.0017, 0.541], ["Ga", 0.6659, 0.1681, 0.5437], ["Ga", 0.8344, 0.5001, 0.5415], ["Ga", 0.9992, 0.832, 0.5422], ["Ga", 0.9979, 0.3337, 0.5419], ["N", 0.0, 0.5, 0.5285], ["N", 0.1667, 0.8333, 0.5285], ["N", 0.0, 0.0, 0.5285], ["N", 0.1667, 0.3333, 0.5285], ["N", 0.3333, 0.6667, 0.5285], ["N", 0.3333, 0.1667, 0.5285], ["N", 0.5, 0.5, 0.5285], ["N", 0.6667, 0.8333, 0.5285], ["N", 0.5, 0.0, 0.5285], ["N", 0.6667, 0.3333, 0.5285], ["N", 0.8333, 0.6667, 0.5285], ["N", 0.8333, 0.1667, 0.5285], ["Ga", 0.0, 0.5, 0.4868], ["Ga", 0.1667, 0.8333, 0.4868], ["Ga", 0.0, 0.0, 0.4868], ["Ga", 0.1667, 0.3333, 0.4868], ["Ga", 0.3333, 0.6667, 0.4868], ["Ga", 0.3333, 0.1667, 0.4868], ["Ga", 0.5, 0.5, 0.4868], ["Ga", 0.6667, 0.8333, 0.4868], ["Ga", 0.5, 0.0, 0.4868], ["Ga", 0.6667, 0.3333, 0.4868], ["Ga", 0.8333, 0.6667, 0.4868], ["Ga", 0.8333, 0.1667, 0.4868], ["N", 0.1667, 0.6667, 0.4732], ["N", 0.3333, 1.0, 0.4732], ["N", 0.1667, 0.1667, 0.4732], ["N", 0.3333, 0.5, 0.4732], ["N", 0.5, 0.8333, 0.4732], ["N", 0.5, 0.3333, 0.4732], ["N", 0.6667, 0.6667, 0.4732], ["N", 0.8333, 1.0, 0.4732], ["N", 0.6667, 0.1667, 0.4732], ["N", 0.8333, 0.5, 0.4732], ["N", 0.0, 0.8333, 0.4732], ["N", 1.0, 0.3333, 0.4732], ["Ga", 0.1667, 0.6667, 0.4315], ["Ga", 0.3333, 1.0, 0.4315], ["Ga", 0.1667, 0.1667, 0.4315], ["Ga", 0.3333, 0.5, 0.4315], ["Ga", 0.5, 0.8333, 0.4315], ["Ga", 0.5, 0.3333, 0.4315], ["Ga", 0.6667, 0.6667, 0.4315], ["Ga", 0.8333, 1.0, 0.4315], ["Ga", 0.6667, 0.1667, 0.4315], ["Ga", 0.8333, 0.5, 0.4315], ["Ga", 0.0, 0.8333, 0.4315], ["Ga", 1.0, 0.3333, 0.4315], ["N", 0.0, 0.5, 0.4179], ["N", 0.1667, 0.8333, 0.4179], ["N", 0.0, 0.0, 0.4179], ["N", 0.1667, 0.3333, 0.4179], ["N", 0.3333, 0.6667, 0.4179], ["N", 0.3333, 0.1667, 0.4179], ["N", 0.5, 0.5, 0.4179], ["N", 0.6667, 0.8333, 0.4179], ["N", 0.5, 0.0, 0.4179], ["N", 0.6667, 0.3333, 0.4179], ["N", 0.8333, 0.6667, 0.4179], ["N", 0.8333, 0.1667, 0.4179], ["Ga", 0.0, 0.5, 0.3762], ["Ga", 0.1667, 0.8333, 0.3762], ["Ga", 0.0, 0.0, 0.3762], ["Ga", 0.1667, 0.3333, 0.3762], ["Ga", 0.3333, 0.6667, 0.3762], ["Ga", 0.3333, 0.1667, 0.3762], ["Ga", 0.5, 0.5, 0.3762], ["Ga", 0.6667, 0.8333, 0.3762], ["Ga", 0.5, 0.0, 0.3762], ["Ga", 0.6667, 0.3333, 0.3762], ["Ga", 0.8333, 0.6667, 0.3762], ["Ga", 0.8333, 0.1667, 0.3762], ["N", 0.1667, 0.6667, 0.3626], ["N", 0.3333, 1.0, 0.3626], ["N", 0.1667, 0.1667, 0.3626], ["N", 0.3333, 0.5, 0.3626], ["N", 0.5, 0.8333, 0.3626], ["N", 0.5, 0.3333, 0.3626], ["N", 0.6667, 0.6667, 0.3626], ["N", 0.8333, 1.0, 0.3626], ["N", 0.6667, 0.1667, 0.3626], ["N", 0.8333, 0.5, 0.3626], ["N", 0.0, 0.8333, 0.3626], ["N", 1.0, 0.3333, 0.3626], ["H", 0.3333, 1.0, 0.3409], ["H", 0.1667, 0.1667, 0.3409], ["H", 0.3333, 0.5, 0.3409], ["H", 0.5, 0.8333, 0.3409], ["H", 0.6667, 0.6667, 0.3409], ["H", 0.6667, 0.1667, 0.3409], ["H", 0.8333, 0.5, 0.3409], ["H", 0.0, 0.8333, 0.3409], ["H", 1.0, 0.3333, 0.3409], ["Ga", 0.0015, 0.5, 0.0002], ["Ga", 0.1684, 0.8346, 0.0021], ["Ga", 0.004, 0.0032, 0.0004], ["Ga", 0.1734, 0.3372, 0.0015], ["Ga", 0.3361, 0.6684, 0.0], ["Ga", 0.3367, 0.169, 0.0028], ["Ga", 0.5058, 0.505, 0.0005], ["Ga", 0.6682, 0.835, 0.9993], ["Ga", 0.5024, 0.9992, 0.0012], ["Ga", 0.6715, 0.3352, 0.0012], ["Ga", 0.836, 0.6654, 0.9975], ["Ga", 0.8419, 0.1653, 0.9975], ["N", 0.1683, 0.6667, 0.0133], ["N", 0.3373, 0.0018, 0.0153], ["N", 0.1701, 0.1693, 0.0143], ["N", 0.3389, 0.5038, 0.0149], ["N", 0.5, 0.8336, 0.014], ["N", 0.5049, 0.3368, 0.0136], ["N", 0.6723, 0.6695, 0.0131], ["N", 0.8373, 0.002, 0.0135], ["N", 0.6739, 0.1663, 0.0121], ["N", 0.8366, 0.501, 0.0146], ["N", 0.0008, 0.8347, 0.0132], ["N", 0.0029, 0.3329, 0.0128], ["Ga", 0.167, 0.6662, 0.0552], ["Ga", 0.334, 1.0, 0.0562], ["Ga", 0.1665, 0.1668, 0.0557], ["Ga", 0.3344, 0.5009, 0.0558], ["Ga", 0.4999, 0.8329, 0.0553], ["Ga", 0.5011, 0.3347, 0.0555], ["Ga", 0.6681, 0.6674, 0.0547], ["Ga", 0.8335, 0.0005, 0.0549], ["Ga", 0.6684, 0.1666, 0.0547], ["Ga", 0.8341, 0.5012, 0.0554], ["Ga", 0.9989, 0.833, 0.0549], ["Ga", 0.9997, 0.3329, 0.0549], ["N", 0.0, 0.5, 0.0689], ["N", 0.1667, 0.8333, 0.0689], ["N", 0.0, 0.0, 0.0689], ["N", 0.1667, 0.3333, 0.0689], ["N", 0.3333, 0.6667, 0.0689], ["N", 0.3333, 0.1667, 0.0689], ["N", 0.5, 0.5, 0.0689], ["N", 0.6667, 0.8333, 0.0689], ["N", 0.5, 0.0, 0.0689], ["N", 0.6667, 0.3333, 0.0689], ["N", 0.8333, 0.6667, 0.0689], ["N", 0.8333, 0.1667, 0.0689], ["Ga", 0.0, 0.5, 0.1106], ["Ga", 0.1667, 0.8333, 0.1106], ["Ga", 0.0, 0.0, 0.1106], ["Ga", 0.1667, 0.3333, 0.1106], ["Ga", 0.3333, 0.6667, 0.1106], ["Ga", 0.3333, 0.1667, 0.1106], ["Ga", 0.5, 0.5, 0.1106], ["Ga", 0.6667, 0.8333, 0.1106], ["Ga", 0.5, 0.0, 0.1106], ["Ga", 0.6667, 0.3333, 0.1106], ["Ga", 0.8333, 0.6667, 0.1106], ["Ga", 0.8333, 0.1667, 0.1106], ["N", 0.1667, 0.6667, 0.1242], ["N", 0.3333, 1.0, 0.1242], ["N", 0.1667, 0.1667, 0.1242], ["N", 0.3333, 0.5, 0.1242], ["N", 0.5, 0.8333, 0.1242], ["N", 0.5, 0.3333, 0.1242], ["N", 0.6667, 0.6667, 0.1242], ["N", 0.8333, 1.0, 0.1242], ["N", 0.6667, 0.1667, 0.1242], ["N", 0.8333, 0.5, 0.1242], ["N", 0.0, 0.8333, 0.1242], ["N", 1.0, 0.3333, 0.1242], ["Ga", 0.1667, 0.6667, 0.1659], ["Ga", 0.3333, 1.0, 0.1659], ["Ga", 0.1667, 0.1667, 0.1659], ["Ga", 0.3333, 0.5, 0.1659], ["Ga", 0.5, 0.8333, 0.1659], ["Ga", 0.5, 0.3333, 0.1659], ["Ga", 0.6667, 0.6667, 0.1659], ["Ga", 0.8333, 1.0, 0.1659], ["Ga", 0.6667, 0.1667, 0.1659], ["Ga", 0.8333, 0.5, 0.1659], ["Ga", 0.0, 0.8333, 0.1659], ["Ga", 1.0, 0.3333, 0.1659], ["N", 0.0, 0.5, 0.1795], ["N", 0.1667, 0.8333, 0.1795], ["N", 0.0, 0.0, 0.1795], ["N", 0.1667, 0.3333, 0.1795], ["N", 0.3333, 0.6667, 0.1795], ["N", 0.3333, 0.1667, 0.1795], ["N", 0.5, 0.5, 0.1795], ["N", 0.6667, 0.8333, 0.1795], ["N", 0.5, 0.0, 0.1795], ["N", 0.6667, 0.3333, 0.1795], ["N", 0.8333, 0.6667, 0.1795], ["N", 0.8333, 0.1667, 0.1795], ["Ga", 0.0, 0.5, 0.2212], ["Ga", 0.1667, 0.8333, 0.2212], ["Ga", 0.0, 0.0, 0.2212], ["Ga", 0.1667, 0.3333, 0.2212], ["Ga", 0.3333, 0.6667, 0.2212], ["Ga", 0.3333, 0.1667, 0.2212], ["Ga", 0.5, 0.5, 0.2212], ["Ga", 0.6667, 0.8333, 0.2212], ["Ga", 0.5, 0.0, 0.2212], ["Ga", 0.6667, 0.3333, 0.2212], ["Ga", 0.8333, 0.6667, 0.2212], ["Ga", 0.8333, 0.1667, 0.2212], ["N", 0.1667, 0.6667, 0.2348], ["N", 0.3333, 1.0, 0.2348], ["N", 0.1667, 0.1667, 0.2348], ["N", 0.3333, 0.5, 0.2348], ["N", 0.5, 0.8333, 0.2348], ["N", 0.5, 0.3333, 0.2348], ["N", 0.6667, 0.6667, 0.2348], ["N", 0.8333, 1.0, 0.2348], ["N", 0.6667, 0.1667, 0.2348], ["N", 0.8333, 0.5, 0.2348], ["N", 0.0, 0.8333, 0.2348], ["N", 1.0, 0.3333, 0.2348], ["H", 0.3333, 1.0, 0.2566], ["H", 0.1667, 0.1667, 0.2566], ["H", 0.3333, 0.5, 0.2566], ["H", 0.5, 0.8333, 0.2566], ["H", 0.6667, 0.6667, 0.2566], ["H", 0.6667, 0.1667, 0.2566], ["H", 0.8333, 0.5, 0.2566], ["H", 0.0, 0.8333, 0.2566], ["H", 1.0, 0.3333, 0.2566], ["O", 0.1378, 0.0449, 0.7662], ["N", 0.9055, 0.148, 0.7818], ["La", 0.9345, 0.0587, 0.7333], ["La", 0.2342, 0.9144, 0.7367], ["O", 0.3182, 0.0426, 0.8613], ["La", 0.8824, 0.5856, 0.8707], ["O", 0.0717, 0.2002, 0.9179], ["Si", 0.6358, 0.1343, 0.7286], ["O", 0.7059, 0.5088, 0.765], ["O", 0.8521, 0.2292, 0.8936], ["O", 0.8087, 0.357, 0.8492], ["La", 0.5297, 0.8103, 0.7271], ["N", 0.6867, 0.1959, 0.7627], ["O", 0.4546, 0.5594, 0.7244], ["O", 0.7013, 0.774, 0.6891], ["O", 0.8666, 0.1611, 0.9559], ["O", 0.9751, 0.4878, 0.638], ["N", 0.8367, 0.8823, 0.6296], ["O", 0.3288, 0.6404, 0.9608], ["La", 0.3917, 0.5933, 0.8595], ["O", 0.9903, 0.5575, 0.693], ["N", 0.842, 0.6432, 0.9579], ["O", 0.1917, 0.2556, 0.825], ["O", 0.1659, 0.2396, 0.7305], ["O", 0.5108, 0.2273, 0.8317], ["La", 0.0682, 0.9813, 0.663], ["O", 0.0386, 0.8808, 0.8218], ["La", 0.2538, 0.7117, 0.7938], ["La", 0.0321, 0.3763, 0.8264], ["Si", 0.8361, 0.4924, 0.949], ["O", 0.4792, 0.0107, 0.9615], ["O", 0.0854, 0.7204, 0.8971], ["O", 0.976, 0.4866, 0.961], ["La", 0.9282, 0.5513, 0.7396], ["O", 0.0308, 0.7263, 0.7772], ["O", 0.5151, 0.0183, 0.6402], ["O", 0.2803, 0.134, 0.6381], ["La", 0.2237, 0.7087, 0.6683], ["La", 0.3195, 0.846, 0.8809], ["O", 0.8048, 0.7013, 0.8964], ["O", 0.3518, 0.1628, 0.7315], ["Si", 0.9835, 0.7217, 0.8104], ["La", 0.6901, 0.374, 0.8018], ["O", 0.1933, 0.8662, 0.9631], ["La", 0.5433, 0.3983, 0.7272], ["La", 0.9951, 0.8268, 0.9263], ["O", 0.3225, 0.6198, 0.6355], ["N", 0.5897, 0.1262, 0.8772], ["La", 0.6703, 0.1711, 0.9269], ["Si", 0.4766, 0.1791, 0.8652], ["La", 0.5887, 0.9731, 0.8067], ["Si", 0.9448, 0.0857, 0.9383], ["Si", 0.8641, 0.2604, 0.7665], ["Si", 0.3334, 0.0042, 0.9521], ["La", 0.6295, 0.6631, 0.7876], ["La", 0.8532, 0.5919, 0.6594], ["La", 0.224, 0.4693, 0.7396], ["O", 0.9547, 0.1002, 0.6832], ["La", 0.2774, 0.0773, 0.8119], ["N", 0.6693, 0.506, 0.6241], ["La", 0.6373, 0.7389, 0.9225], ["O", 0.2382, 0.9356, 0.6869], ["O", 0.0183, 0.0273, 0.9611], ["O", 0.2181, 0.6858, 0.7404], ["O", 0.9518, 0.3297, 0.736], ["O", 0.6568, 0.2574, 0.7062], ["O", 0.0836, 0.7868, 0.6375], ["O", 0.0603, 0.6519, 0.829], ["O", 0.8327, 0.4426, 0.9161], ["O", 0.4709, 0.2936, 0.8863], ["O", 0.152, 0.4869, 0.8698], ["La", 0.7121, 0.9695, 0.6618], ["O", 0.6953, 0.3477, 0.9618], ["O", 0.4819, 0.3699, 0.6806], ["O", 0.4993, 0.7829, 0.7773], ["O", 0.722, 0.0558, 0.7162], ["O", 0.3324, 0.4817, 0.9166], ["O", 0.8418, 0.1792, 0.6374], ["O", 0.7994, 0.1243, 0.8412], ["O", 0.4777, 0.7634, 0.8935], ["O", 0.4525, 0.7759, 0.6824], ["O", 0.3409, 0.1498, 0.9635], ["O", 0.3934, 0.7854, 0.8372], ["Si", 0.2518, 0.1949, 0.752], ["O", 0.2051, 0.3626, 0.9626], ["La", 0.4347, 0.5494, 0.6713], ["La", 0.9326, 0.0257, 0.8195], ["N", 0.2342, 0.4862, 0.7968], ["O", 0.7518, 0.7969, 0.7436], ["O", 0.715, 0.8536, 0.8155], ["O", 0.4837, 0.5092, 0.9608], ["O", 0.4756, 0.0028, 0.726], ["La", 0.9715, 0.3318, 0.6765], ["La", 0.4453, 0.1379, 0.6725], ["La", 0.0614, 0.417, 0.9143], ["O", 0.8511, 0.9541, 0.9183], ["O", 0.6575, 0.8504, 0.962], ["O", 0.3618, 0.9574, 0.7889], ["O", 0.4587, 0.489, 0.8212], ["N", 0.3542, 0.3184, 0.7759], ["La", 0.3054, 0.2459, 0.9196], ["O", 0.8167, 0.6243, 0.8182], ["Si", 0.7943, 0.7532, 0.7132], ["O", 0.9148, 0.4065, 0.7858], ["Si", 0.3402, 0.5069, 0.951], ["Si", 0.7577, 0.2046, 0.8649], ["Si", 0.3082, 0.386, 0.8041], ["O", 0.9633, 0.8588, 0.7095], ["O", 0.2033, 0.4737, 0.6874], ["O", 0.77, 0.5963, 0.7095], ["O", 0.3241, 0.0177, 0.9184]]}, "definitions": "The barrier for holes is the channel's valence edge less the insulator's, and that for electrons is the insulator's conduction edge less the channel's. By our own rule, the glass's valence edge passes over one filled level for every 20 anions, which in oxides usually puts it 0.2 to 0.7 eV under the highest, and with nitrogen can put it further. Its conduction edge passes over up to as many empty levels that are spread over fewer than ten atoms.", "run_times": ["r²SCAN and HSE06 on the channel's crystal (4 atoms): 11 s on 16 vCPUs (Intel Xeon).", "melt, quench and vibrations of the glass with PET-MAD, 6 runs (103 atoms): 1,411 to 2,425 s each on 4 vCPUs (AMD EPYC).", "r²SCAN relaxation of the glass in the DFT code, 6 runs (103 atoms): 121 to 479 s each on 16 vCPUs (AMD EPYC).", "levels of the glass in the DFT code, once with HSE06 and twice with dielectric-dependent PBE0, 6 runs (103 atoms): 259 to 692 s each on 16 vCPUs (AMD EPYC, Intel Xeon).", "melt and quench of the insulator on the channel with PET-MAD, 10 runs (279 atoms): 893 to 1,565 s each on 16 vCPUs (AMD EPYC, Intel Xeon).", "r²SCAN relaxation of the stack in the DFT code, 10 runs (369 atoms): 496 to 1,208 s each on 16 vCPUs (AMD EPYC, Intel Xeon)."]}